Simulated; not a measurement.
{"formula": "NdCd", "space_group": "Pm-3m", "property": "phonon-limited electrical resistivity", "method": {"name": "An attempt at harmonic phonons and their coupling to each spin's electrons by linear response in PBEsol, without spin–orbit coupling", "program": "our DFT code", "known_error": "It leaves out magnons and disorder of the spins, and in our tests it gave 0.24 to 0.79 times the measured resistivities of seven magnets that are ordered at 300 K, and Fe's current a polarisation of 21%, against 77% measured in a film (arXiv:2412.20531), but no crystal in those tests has 4f moments."}, "notes": ["It's in PBEsol since we don't run r²SCAN's linear response on magnets.", "The remaining notes are on the crystal's structure and ground state.", "Nd is calculated as trivalent, with its 4f electrons held in the core, so their moment and levels are left out. Its PAW file is pslibrary's, regenerated with an added f projector that was set by agreement with VASP."], "caution": "The crystal's structure or ground state is in some doubt; see the notes after the results.", "structure": {"cell": {"a": 3.841}, "sites": [["Nd", "1a", 0, 0, 0], ["Cd", "1b", 0.5, 0.5, 0.5]], "relaxed_in": "r²SCAN", "starting_structure": "a calculated one from the Materials Project"}, "values": {"resistivity_300K_microohm_cm": null}, "ground_state": {"method": "r²SCAN", "program": "our DFT code", "energy_above_hull_meV_per_atom": 0, "magnetic_order_without_4f_moments": "ferromagnetic"}, "notes_on_the_results": {"notes": ["No value is given. PBEsol loses its moments, so the response would be of another state than the ground state's. Either state may be the real one.", "The remaining notes are on the crystal's structure and ground state.", "DFT often gives a metal weak moments, outside its 4f shells, that the real one lacks, so this one's may not be real. In the real crystal, ordered 4f spins can induce such weak moments, and set their order."]}, "run_times": {"this_property": ["Our DFT code, PBEsol single point (2 atoms, 256 k-points, spin-polarised): 6 s on 4 vCPUs (Intel Xeon).", "Our DFT code, PBEsol relaxation, 3 runs (2 atoms): from 21 s (4,000 k-points, 3 steps) to 44 s (4,000 k-points, spin-polarised, 2 steps) on 4 vCPUs (Intel Xeon), summing to 92 s.", "Together these used 6.5 vCPU-minutes."]}}